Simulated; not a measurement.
{"formula": "CrTi3Sn2(PO4)6", "space_group": "R3", "property": "Bader charges", "method": {"name": "r²SCAN+U (U = 1 eV on Cr and 1.4 eV on Ti), with Bader's analysis of the density", "program": "our DFT code", "known_error": "In our tests on over 100 crystals, our DFT code's and VASP's mean charges of an element differed by 0.01 e in the median, and by about 0.3 e at most, in perchlorates, where our DFT code's match a calculation with all the electrons."}, "notes": ["Sites are numbered by element in the order of the structure's list, and are given only where an element's atoms differ by 0.05 e or more.", "A Bader charge is not an oxidation state: in a salt it's usually smaller, and in an alloy it also counts how the atoms share the space.", "Our own script averages the atoms' charges, and gives any maximum of the density on a bond between two like atoms of a non-metal or metalloid to those atoms.", "The values leave out spin–orbit coupling.", "The remaining notes are on the crystal's structure and ground state.", "In our tests on oxides, the gap in r²SCAN with a U missed measured ones by 0.5 eV on average, and was about as often too wide as too narrow.", "r²SCAN+U can choose the wrong magnetic order, or give one to a crystal that really has none."], "caution": "The crystal's structure or ground state is in some doubt; see the notes after the results.", "values": {"mean_charges_e": {"Cr": 2.0, "Ti": 2.41, "Sn": 1.56, "P": 3.9, "O": -1.49}, "charges_of_unlike_sites_e": {"Ti1": 2.52, "Ti2": 2.46, "Ti3": 2.24, "O1": -1.43, "O2": -1.49, "O3": -1.52, "O4": -1.49, "O5": -1.53, "O6": -1.47, "O7": -1.49, "O8": -1.49}, "mean_basin_volumes_Å3": {"Cr": 7.8, "Ti": 7.2, "Sn": 23.8, "P": 2.8, "O": 15.6}}, "structure": {"cell": {"a": 8.419, "c": 22.997}, "sites": [["Cr", "3a", 0, 0, 0.006], ["Ti", "3a", 0, 0, 0.2047], ["Ti", "3a", 0, 0, 0.5061], ["Ti", "3a", 0, 0, 0.7056], ["Sn", "3a", 0, 0, 0.3692], ["Sn", "3a", 0, 0, 0.8726], ["P", "9b", 0.0003, 0.7096, 0.6035], ["P", "9b", 0.0073, 0.2851, 0.101], ["O", "9b", 0.0249, 0.8243, 0.5479], ["O", "9b", 0.0773, 0.2207, 0.05], ["O", "9b", 0.0603, 0.2181, 0.7571], ["O", "9b", -0.0153, 0.8075, 0.2569], ["O", "9b", 0.1654, 0.7222, 0.3227], ["O", "9b", 0.1455, 0.4777, 0.8249], ["O", "9b", 0.1579, 0.4914, 0.1097], ["O", "9b", 0.1921, 0.7262, 0.6117]], "relaxed_in": "r²SCAN+U (U = 1 eV on Cr and 1.4 eV on Ti)", "starting_structure": "a calculated one from the Materials Project"}, "ground_state": {"method": "r²SCAN+U", "program": "our DFT code", "energy_above_hull_meV_per_atom": 7, "magnetic_order": "ferromagnetic", "kind_of_order_is_decided_in_this_method": false}, "notes_on_the_results": {"notes": ["The remaining notes are on the crystal's structure and ground state.", "The crystal's relaxation moved far from the starting structure.", "Started from a learned potential's guess instead, DFT relaxes the crystal into another form, with space group R3 and 13.20 Å³ per atom, which is 5 meV per atom lower.", "Another structure of this formula, one from the Materials Project in space group R3 too but with its atoms arranged differently, lies 5 meV per atom below the crystal.", "The magnetic order is undecided, since the lowest states are too close to rank with confidence."]}, "run_times": {"this_property": ["Our DFT code, r²SCAN+U single point with Bader charges (36 atoms, 98 k-points, spin-polarised): 81 s on 16 vCPUs (AMD EPYC)."]}}